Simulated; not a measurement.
{"material": "amorphous SiO₂/largely crystalline HfO₂ with an oxide layer of 75% Gd and 25% Zr", "family": "dipole layers between amorphous silica and largely crystalline hafnia", "design": {"dopant": "Zr", "codopant": "Gd", "share": 75}, "added_cations_1e14_per_cm2": {"Gd": 5.44, "Zr": 1.81}, "method": "Learned potentials made this structure. NEP89 quenched the two films, and PET-MAD relaxed them, and then, with every mass set to 25 u, melted the middle of the stack at 5000 K, held it at 3200 K for 4.5 ps, cooled it to 1400 K in 9 ps and then to 100 K, and relaxed it. r²SCAN in VASP at 420 eV (PAW, Γ point, dipole correction) then relaxed it for up to 12 steps, towards 0.12 eV/Å. Atoms tagged 0 stayed where the potentials put them, and those tagged 2 moved as one body. A threshold shift is the vacuum step of a blank, which is the same stack with a layer of HfO₂, less this stack's. The learned potential is poor for open 4f shells, so it melted Y in place of Gd, and only the DFT relaxation tells the two apart. There Gd is trivalent, with its 4f electrons held in the core, so their levels are left out of the gap. Our DFT code has no PAW file of Eu, Gd or Yb with 4f in the core, so VASP calculated these cells. The undoped ones are our DFT code's.", "check_against_measurements": "This method missed its check: for six elements, differences between mean shifts were 0.32 V off, where 0.25 was allowed and predicting no change gives 0.44. That supports a large change's direction, and not its size. The other quantities are unchecked. Measured with Gd alone, in other stacks: about −0.35 V from a cap of unknown dose, though +0.11 V without the gate's silicon overlayer (Caraveo-Frescas et al., Applied Physics Letters, 2012). No measured shift was compared for Zr.", "limits": "There is no silicon channel, gate metal or fixed charge, and the layer was put at the interface by hand. The potentials have no explicit long-range electrostatics. PET-MAD's energies favour large dipoles more than r²SCAN's do, so it probably exaggerates differences between layers. The slab's free faces can set its gap. The melt's height is fixed by an assumed volume for each oxide, which the added thickness mostly repeats.", "note": "This is one small glass. Its step scatters from glass to glass by 0.6 to 1.2 V, depending on the layer, so only the mean of many is a prediction. A state's shares are of its weight inside VASP's PAW spheres, and another division would give other shares.", "zero_of_the_shifts": "The blank only adds HfO₂ to HfO₂, which should shift nothing, yet its vacuum step lies 0.26 ± 0.05 V from that of the stack with no layer, for an unknown cause. So the zero of these shifts is unsure by about that much, and those from the blank were mostly more negative than the measured ones. This layer's mean shift is negative from the blank and positive from the stack with no layer, so the calculation doesn't show which way it moves a threshold.", "threshold_shift_of_all_cells_V": {"mean": -0.244, "standard_error": 0.07, "cells": 128, "mean_from_the_stack_with_no_layer": 0.021}, "r2SCAN": {"vacuum_step_hafnia_less_silica_eV": -0.81, "slab_gap_eV": 4.347, "highest_filled_state_shares": {"O": 0.89, "Si": 0.0, "Hf": 0.05, "Gd": 0.06, "Zr": 0.0}, "lowest_empty_state_shares": {"O": 0.14, "Si": 0.0, "Hf": 0.84, "Gd": 0.0, "Zr": 0.02}, "threshold_shift_V": -0.361, "largest_force_left_eV_per_angstrom": 0.16, "dopants": {"Gd": {"effective_coordination_number": 5.19, "oxygen_bond_angstrom": 2.276, "share_of_its_oxygens_on_Si": 0.42, "share_of_its_oxygens_on_Hf": 0.58}, "Zr": {"effective_coordination_number": 5.31, "oxygen_bond_angstrom": 2.082, "share_of_its_oxygens_on_Si": 0.33, "share_of_its_oxygens_on_Hf": 0.58}}, "Si_O_Si_bridges": 42, "oxygens_on_one_Si": 12, "O_O_bonds": 0}, "structure_from_the_learned_potentials": {"cell_angstrom": [10.5, 10.5, 29.0], "elements": "O O O O O Si Si O O O O O O O Si O O Si O O O Si Si Si Si O O Si O O O Si O Si O O O O O O O Si O O O Si O Si O O Si Si O O Si O Si O O Si Si O O O Si O Si O O Si O Si Hf Hf Hf Hf Hf O O O O Hf O O Hf O Hf Hf Hf O O O O Hf O Hf O O O O O O O O O O O O O O O Hf Hf O Hf O Hf O O O Hf O Hf O O O O Hf O Hf O Hf Hf Hf O O O O O O O O O Hf Gd Gd Gd Gd O O Zr O O Gd O O O O O O Gd O O Zr O", "tags": "111011110011111000011110100010110000011011011000010000010010110001100001212121212122212122111222111222212211211212212212111122111111212212212211111111111111111111111", "positions_angstrom": [[3.002, 1.067, 12.321], [2.74, 7.281, 10.275], [2.29, 4.8, 10.055], [6.349, 4.383, 5.767], [6.826, 8.766, 9.462], [0.97, 9.305, 14.786], [3.194, 5.873, 10.941], [7.303, 5.034, 11.302], [3.03, 7.819, 6.119], [0.044, 4.913, 8.497], [10.428, 0.455, 9.749], [6.749, 1.036, 19.197], [5.638, 3.29, 18.477], [7.751, 7.558, 11.712], [2.89, 9.969, 12.246], [4.617, 9.996, 6.287], [5.6, 1.878, 5.773], [1.66, 4.864, 8.553], [2.139, 3.711, 7.521], [10.318, 8.229, 14.507], [7.384, 10.11, 11.558], [6.227, 5.032, 10.044], [2.485, 8.661, 9.465], [7.954, 4.515, 6.031], [7.525, 6.182, 12.512], [3.749, 8.804, 8.468], [10.024, 2.492, 7.453], [2.183, 3.877, 5.9], [6.201, 3.37, 9.901], [4.959, 3.397, 7.846], [1.906, 9.428, 13.408], [10.334, 1.829, 10.561], [3.728, 3.622, 5.47], [8.817, 10.15, 6.167], [9.662, 0.844, 5.435], [1.021, 2.878, 5.305], [1.15, 9.013, 8.466], [4.76, 5.388, 10.669], [6.522, 6.172, 8.98], [2.187, 6.271, 7.958], [3.13, 6.09, 12.545], [2.897, 2.3, 11.278], [5.723, 0.973, 8.246], [9.344, 8.676, 10.026], [2.412, 9.706, 10.704], [6.803, 7.678, 8.318], [1.872, 5.429, 5.492], [10.202, 9.527, 8.949], [5.679, 7.827, 7.149], [1.356, 2.389, 10.766], [5.149, 3.364, 6.218], [10.038, 2.383, 5.825], [9.385, 9.998, 7.668], [8.171, 4.303, 7.646], [5.798, 0.552, 6.664], [3.954, 2.041, 10.018], [9.48, 3.697, 8.394], [8.848, 3.365, 5.285], [9.625, 1.638, 11.992], [4.233, 8.568, 6.954], [7.865, 8.842, 10.74], [9.4, 2.98, 9.836], [7.244, 10.468, 6.284], [8.555, 5.945, 5.514], [9.135, 7.288, 6.234], [1.945, 8.751, 15.98], [5.208, 2.346, 9.037], [8.223, 7.359, 7.593], [0.26, 7.228, 6.411], [1.817, 6.752, 6.447], [8.934, 8.699, 5.432], [8.476, 1.832, 13.101], [0.98, 1.267, 23.279], [4.432, 4.773, 19.384], [3.575, 3.017, 22.194], [9.193, 1.338, 15.815], [8.823, 6.517, 22.171], [3.717, 2.968, 20.098], [2.458, 4.766, 21.899], [5.938, 6.141, 19.018], [7.703, 4.768, 21.886], [1.526, 3.423, 17.335], [4.945, 3.021, 23.668], [7.388, 10.011, 23.704], [6.24, 1.265, 23.29], [5.062, 3.81, 14.687], [3.576, 6.519, 22.191], [7.585, 2.792, 18.349], [8.821, 10.017, 22.17], [2.132, 3.015, 23.715], [0.284, 0.226, 15.27], [8.348, 4.684, 18.283], [7.191, 2.335, 16.451], [6.24, 4.767, 23.288], [10.19, 3.017, 23.646], [0.984, 4.764, 23.281], [9.008, 2.852, 14.258], [5.157, 0.968, 14.616], [6.044, 6.047, 13.184], [4.985, 1.273, 21.709], [4.985, 8.267, 21.707], [7.389, 6.517, 23.702], [2.13, 6.517, 23.708], [1.111, 10.105, 19.648], [7.704, 8.266, 21.883], [10.232, 1.27, 21.689], [0.547, 5.343, 17.97], [4.0, 9.98, 19.877], [10.233, 8.271, 21.691], [9.156, 1.272, 18.021], [3.126, 4.964, 17.896], [6.241, 8.264, 23.286], [2.246, 6.646, 16.978], [7.388, 3.018, 23.704], [0.984, 8.268, 23.279], [2.996, 2.935, 16.008], [3.573, 10.02, 22.19], [4.944, 10.02, 23.662], [3.64, 6.511, 20.14], [2.129, 10.018, 23.712], [7.927, 10.035, 18.376], [9.094, 10.056, 20.058], [4.797, 1.366, 19.45], [3.832, 7.985, 17.76], [10.191, 6.518, 23.645], [4.944, 6.519, 23.667], [4.304, 0.966, 17.566], [4.801, 8.023, 19.429], [9.19, 6.581, 19.994], [10.476, 8.426, 19.603], [8.101, 6.531, 16.352], [10.033, 4.686, 19.532], [8.821, 3.018, 22.171], [0.126, 1.363, 19.492], [2.457, 1.269, 21.896], [10.232, 4.765, 21.693], [8.953, 2.923, 20.035], [2.459, 8.271, 21.898], [4.983, 4.772, 21.708], [1.452, 1.423, 17.894], [10.188, 10.023, 23.644], [7.704, 1.266, 21.893], [6.381, 8.73, 14.196], [5.007, 2.278, 16.018], [4.527, 7.48, 13.818], [2.947, 4.544, 14.397], [2.508, 9.933, 17.834], [8.332, 8.364, 15.133], [6.955, 2.105, 12.595], [3.446, 3.489, 12.23], [7.788, 6.715, 18.299], [8.649, 5.879, 13.595], [6.624, 8.548, 18.712], [5.624, 3.81, 12.659], [8.235, 0.47, 14.014], [8.073, 10.123, 16.405], [9.145, 8.359, 18.089], [0.951, 3.25, 19.438], [1.222, 5.19, 15.593], [10.209, 3.062, 16.496], [9.513, 4.906, 15.421], [4.387, 9.383, 12.547], [1.399, 7.823, 18.438], [6.2, 10.445, 13.251], [3.554, 6.424, 15.381]]}, "structure_after_r2SCAN": {"cell_angstrom": [10.5, 10.5, 29.0], "elements": "O O O O O Si Si O O O O O O O Si O O Si O O O Si Si Si Si O O Si O O O Si O Si O O O O O O O Si O O O Si O Si O O Si Si O O Si O Si O O Si Si O O O Si O Si O O Si O Si Hf Hf Hf Hf Hf O O O O Hf O O Hf O Hf Hf Hf O O O O Hf O Hf O O O O O O O O O O O O O O O Hf Hf O Hf O Hf O O O Hf O Hf O O O O Hf O Hf O Hf Hf Hf O O O O O O O O O Hf Gd Gd Gd Gd O O Zr O O Gd O O O O O O Gd O O Zr O", "tags": "111011110011111000011110100010110000011011011000010000010010110001100001212121212122212122111222111222212211211212212212111122111111212212212211111111111111111111111", "positions_angstrom": [[2.943, 1.042, 12.31], [2.713, 7.284, 10.272], [2.274, 4.793, 10.05], [6.349, 4.383, 5.767], [6.828, 8.743, 9.477], [0.958, 9.083, 14.674], [3.178, 5.871, 10.921], [7.286, 5.034, 11.255], [3.03, 7.819, 6.119], [0.044, 4.913, 8.497], [10.431, 0.458, 9.713], [6.675, 0.771, 19.049], [5.557, 3.018, 18.264], [7.777, 7.534, 11.727], [2.881, 9.94, 12.206], [4.617, 9.996, 6.287], [5.6, 1.878, 5.773], [1.66, 4.864, 8.553], [2.139, 3.711, 7.521], [10.315, 8.021, 14.333], [7.413, 10.092, 11.534], [6.196, 5.031, 10.016], [2.477, 8.658, 9.451], [7.954, 4.515, 6.031], [7.492, 6.144, 12.489], [3.749, 8.804, 8.468], [10.024, 2.492, 7.453], [2.183, 3.877, 5.9], [6.156, 3.359, 9.913], [4.959, 3.397, 7.846], [1.889, 9.337, 13.32], [10.336, 1.819, 10.533], [3.728, 3.622, 5.47], [8.817, 10.15, 6.167], [9.662, 0.844, 5.435], [1.021, 2.878, 5.305], [1.15, 9.013, 8.466], [4.734, 5.414, 10.616], [6.512, 6.159, 8.943], [2.187, 6.271, 7.958], [3.105, 6.037, 12.523], [2.886, 2.249, 11.233], [5.723, 0.973, 8.246], [9.356, 8.66, 10.021], [2.412, 9.722, 10.661], [6.803, 7.678, 8.318], [1.872, 5.429, 5.492], [10.202, 9.527, 8.949], [5.679, 7.827, 7.149], [1.356, 2.386, 10.709], [5.149, 3.364, 6.218], [10.038, 2.383, 5.825], [9.385, 9.998, 7.668], [8.171, 4.303, 7.646], [5.798, 0.552, 6.664], [3.924, 1.974, 9.97], [9.48, 3.697, 8.394], [8.848, 3.365, 5.285], [9.659, 1.579, 11.965], [4.233, 8.568, 6.954], [7.885, 8.811, 10.742], [9.389, 2.972, 9.831], [7.244, 10.468, 6.284], [8.555, 5.945, 5.514], [9.135, 7.288, 6.234], [1.98, 8.461, 15.791], [5.192, 2.334, 9.032], [8.223, 7.359, 7.593], [0.26, 7.228, 6.411], [1.817, 6.752, 6.447], [8.934, 8.699, 5.432], [8.488, 1.714, 13.055], [0.912, 0.966, 23.123], [4.371, 4.488, 19.26], [3.506, 2.716, 22.038], [9.164, 1.101, 15.749], [8.754, 6.216, 22.015], [3.681, 2.678, 19.95], [2.39, 4.464, 21.743], [5.857, 5.863, 18.916], [7.635, 4.467, 21.73], [1.484, 3.151, 17.274], [4.877, 2.72, 23.512], [7.319, 9.71, 23.548], [6.171, 0.964, 23.134], [5.053, 3.66, 14.685], [3.507, 6.218, 22.036], [7.519, 2.523, 18.22], [8.752, 9.716, 22.014], [2.063, 2.713, 23.559], [0.271, -0.036, 15.269], [8.281, 4.41, 18.133], [7.194, 2.1, 16.332], [6.172, 4.466, 23.132], [10.121, 2.715, 23.49], [0.916, 4.463, 23.125], [9.025, 2.701, 14.232], [5.149, 0.862, 14.554], [6.004, 6.019, 13.153], [4.916, 0.972, 21.553], [4.917, 7.966, 21.551], [7.32, 6.216, 23.546], [2.062, 6.216, 23.552], [0.997, 9.818, 19.492], [7.636, 7.965, 21.727], [10.163, 0.969, 21.533], [0.47, 5.072, 17.869], [3.934, 9.692, 19.745], [10.164, 7.97, 21.535], [9.088, 0.996, 17.919], [3.043, 4.683, 17.811], [6.173, 7.963, 23.13], [2.188, 6.367, 16.896], [7.32, 2.717, 23.548], [0.915, 7.967, 23.123], [2.957, 2.706, 15.931], [3.505, 9.719, 22.035], [4.876, 9.719, 23.507], [3.563, 6.212, 20.004], [2.061, 9.716, 23.556], [7.84, 9.764, 18.246], [8.998, 9.753, 19.923], [4.735, 1.063, 19.312], [3.756, 7.69, 17.67], [10.122, 6.217, 23.489], [4.876, 6.217, 23.511], [4.247, 0.704, 17.44], [4.734, 7.731, 19.313], [9.114, 6.298, 19.852], [10.379, 8.152, 19.451], [7.97, 6.291, 16.256], [9.948, 4.403, 19.398], [8.753, 2.717, 22.015], [0.054, 1.09, 19.371], [2.388, 0.968, 21.74], [10.164, 4.464, 21.537], [8.866, 2.646, 19.899], [2.391, 7.97, 21.742], [4.914, 4.47, 21.552], [1.406, 1.185, 17.818], [10.12, 9.722, 23.489], [7.635, 0.965, 21.737], [6.343, 8.63, 14.151], [4.958, 2.13, 15.994], [4.419, 7.423, 13.858], [2.89, 4.344, 14.317], [2.431, 9.67, 17.688], [8.32, 8.116, 15.039], [6.977, 2.023, 12.56], [3.471, 3.438, 12.152], [7.691, 6.45, 18.187], [8.592, 5.769, 13.568], [6.537, 8.284, 18.582], [5.65, 3.744, 12.645], [8.262, 0.34, 13.946], [8.014, 9.911, 16.295], [9.052, 8.094, 17.932], [0.862, 2.979, 19.35], [1.16, 4.985, 15.517], [10.18, 2.799, 16.464], [9.438, 4.678, 15.426], [4.376, 9.354, 12.485], [1.277, 7.574, 18.251], [6.191, 10.341, 13.216], [3.536, 6.155, 15.36]]}, "run_times": ["melt and quench of 2 cells with the learned potential PET-MAD, 64 runs (165 atoms): 2,067 to 12,737 s each on 4 vCPUs (AMD EPYC, Intel Xeon).", "r²SCAN relaxation in VASP, 128 runs (165 atoms): 1,001 to 4,158 s each on 16 vCPUs (AMD EPYC, Intel Xeon).", "HSE06 single point in VASP, 4 runs (165 atoms): 1,374 to 1,859 s each on 16 vCPUs (AMD EPYC, Intel Xeon)."]}